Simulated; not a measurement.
{"material": "amorphous B₀.₇Ga₀.₃O₁.₅ on monolayer MoS₂", "family": "amorphous insulators on monolayer channels", "design": {"channel": "MoS2", "host": "B", "guest": "Ga", "share": 0.3, "nitrogen": 0}, "what": "one periodic stack of amorphous B₀.₇Ga₀.₃O₁.₅ and monolayer MoS₂, with two interfaces", "formula": "Ga17Mo12B39H8O88S24", "method": "A stack is periodic, with one perfect trigonal prismatic sheet of 12 formula units between the two faces of a film of the insulator. The film was melted and quenched alone by the learned potential PET-MAD, with every mass set to 25 u, and four hydrogens on each face, which extra anions balance (two H₂O in an oxide). Restraints kept it within 21 Å, the anions apart, and each hydrogen on an anion near its face. That potential, with D3's dispersion, laid the sheet on the film and set the stack's height. Then r²SCAN+rVV10 relaxed its atoms for up to about eight steps at Γ, and r²SCAN at one other k-point lined up the sheet and the film's middle by the potentials at their atoms. The insulator's edges are medians over 6 cells of the glass alone, which PET-MAD quenched and r²SCAN relaxed. They are from PBE0 with 1/ε∞ of exact exchange, in one snapshot of PET-MAD's zero-point and 300 K vibrations. The sheet is cut from the 2H crystal, as r²SCAN+rVV10 relaxes that. Its edges are the free sheet's in HSE06, each moved as spin–orbit coupling moves r²SCAN's. The code is our DFT code, but for the crystal, the spin–orbit shifts and the glass's ε∞, which are VASP's.", "check_against_measurements": {"summary": "This method failed its check, against 20 barriers for holes by photoemission on MoS₂ and WS₂ of one or more layers. A change of insulator was 1.31 eV off (root mean square), where 0.5 was allowed and predicting no change gives 1.28. The values were 1.0 eV off, and the worst, one each of TiO₂ and ZnO, 2.5 eV. Three changes of channel on silica were 0.95 eV off, against 0.57. Six conduction edges by internal photoemission were from 0.4 eV too low to 1.4 eV too high. These figures are from before hydrogen was tethered to the anions in the melt. The channel's gap, which the barrier for electrons subtracts, is unchecked, as are the density, the permittivity and the bonds.", "properties": {}}, "caveats": ["The barriers rest on the dipoles of the film's faces, which the potential and the assumed amount of hydrogen set, and the standard errors leave that out. The potential feels no long-range field, and nothing keeps a film unpolarised. So a stack's barriers are for the film's middle, between faces whose own can differ by 2 eV. An insulator that is grown on a sheet may meet it quite differently, and its screening of the sheet's gap isn't included.", "A stack has a gap if r²SCAN gives it over 0.3 eV at its one k-point. The others are averaged in, and the mean is unsound if they are the majority.", "By our own rule, a cell is partly crystallised if its cations' strongest Bragg peak is over half a perfect crystal's. Glassy ones have 0.15 to 0.4 of it, and some lie between.", "The hybrid's gaps of these glasses can miss those of real films by about 2 eV either way. Silica's is 9.9 eV against a measured 8.9 (Afanas'ev and Stesmans, 2000).", "The quick quench leaves defects in some films, such as molecules of water, or silicon with under four anions."], "this_stack": {"electron_barrier_ev": 1.488, "hole_barrier_ev": 4.427, "r2scan_gap_at_one_k_point_ev": 2.119}, "mean_of_all_stacks": {"electron_barrier_ev": 2.111, "hole_barrier_ev": 3.804, "percent_with_a_gap": 93.75}, "partly_crystallised": false, "strongest_bragg_peak_of_the_cations": 0.167, "closest_pair_across_without_hydrogen": {"atoms": "S–O", "angstrom": 3.07}, "hydrogens_on_no_anion": 0, "oxygens_with_two_or_more_hydrogens": 0, "quench_ps": 15.3, "structure_from_learned_potential": {"lattice_angstrom": [[11.0, 0.0, 0.0], [-5.5, 9.526, 0.0], [0.0, 0.0, 26.294]], "sites_fractional": [["Mo", 0.1571, 0.6486, 0.0541], ["S", 0.8249, 0.3169, 0.9947], ["S", 0.824, 0.3161, 0.1124], ["Mo", 0.3231, 0.9824, 0.0542], ["S", 0.9915, 0.6501, 0.9951], ["S", 0.9911, 0.6487, 0.1137], ["Mo", 0.1585, 0.1495, 0.0544], ["S", 0.8241, 0.8155, 0.9952], ["S", 0.8229, 0.8156, 0.1136], ["Mo", 0.3249, 0.4833, 0.0541], ["S", 0.9916, 0.1492, 0.9951], ["S", 0.9913, 0.1503, 0.1126], ["Mo", 0.491, 0.8157, 0.054], ["S", 0.1588, 0.4837, 0.9948], ["S", 0.1577, 0.4827, 0.1132], ["Mo", 0.4912, 0.3169, 0.0538], ["S", 0.1554, 0.9813, 0.996], ["S", 0.1575, 0.9831, 0.114], ["Mo", 0.6571, 0.6495, 0.0541], ["S", 0.3243, 0.3164, 0.9949], ["S", 0.3257, 0.3173, 0.1131], ["Mo", 0.8237, 0.9818, 0.0542], ["S", 0.491, 0.6495, 0.995], ["S", 0.4909, 0.6497, 0.1135], ["Mo", 0.6582, 0.149, 0.0536], ["S", 0.3236, 0.8158, 0.9952], ["S", 0.3233, 0.8155, 0.1129], ["Mo", 0.8247, 0.4834, 0.054], ["S", 0.4909, 0.1492, 0.9951], ["S", 0.4921, 0.1504, 0.1124], ["Mo", 0.99, 0.8153, 0.0549], ["S", 0.658, 0.4837, 0.9949], ["S", 0.6577, 0.4833, 0.1133], ["Mo", 0.9918, 0.3172, 0.0538], ["S", 0.6576, 0.9821, 0.9946], ["S", 0.658, 0.9832, 0.1131], ["O", 0.8327, 0.289, 0.737], ["B", 0.1184, 0.105, 0.5377], ["O", 0.034, 0.2264, 0.2977], ["O", 0.0781, 0.0203, 0.4953], ["O", 0.0913, 0.76, 0.5213], ["O", 0.1909, 0.0676, 0.3127], ["O", 0.2439, 0.4695, 0.81], ["O", 0.6802, 0.5985, 0.6585], ["O", 0.7007, 0.2314, 0.5674], ["O", 0.6983, 0.3717, 0.8174], ["O", 0.431, 0.7597, 0.6902], ["O", 0.4525, 0.5593, 0.2697], ["O", 0.84, 0.9715, 0.4829], ["O", 0.69, 0.2483, 0.255], ["B", 0.9936, 0.1857, 0.6016], ["B", 0.1324, 0.7104, 0.5602], ["O", 0.9241, 0.2558, 0.4884], ["O", 1.0, 0.0989, 0.5644], ["Ga", 0.218, 0.2551, 0.298], ["O", 0.9661, 0.71, 0.7919], ["B", 0.689, 0.3061, 0.528], ["O", 0.2986, 0.1047, 0.8985], ["B", 0.4233, 0.07, 0.7156], ["B", 0.3863, 0.5369, 0.8192], ["Ga", 0.8075, 0.4737, 0.2628], ["O", 0.2771, 0.3941, 0.6881], ["B", 0.5478, 0.6787, 0.5011], ["O", 0.5236, 0.7051, 0.6186], ["O", 0.6465, 0.7605, 0.3662], ["O", 0.5391, 0.1398, 0.848], ["O", 0.2514, 0.6962, 0.4477], ["O", 0.5079, 0.3247, 0.6137], ["O", 0.4378, 0.4711, 0.8486], ["O", 0.1401, 0.6596, 0.3422], ["B", 0.2131, 0.3858, 0.6432], ["B", 0.8017, 0.8931, 0.6608], ["B", 0.0198, 0.95, 0.708], ["B", 0.1752, 0.7882, 0.3229], ["B", 0.332, 0.8387, 0.4487], ["O", 0.2803, 0.7642, 0.5672], ["Ga", 0.743, 0.383, 0.7516], ["O", 0.6848, 0.7334, 0.2449], ["O", 0.0416, 0.6096, 0.5928], ["B", 0.4912, 0.4604, 0.2799], ["O", 0.9489, 0.9734, 0.21], ["O", 0.3784, 0.0147, 0.5709], ["B", 0.5434, 0.7713, 0.6644], ["Ga", 0.9807, 0.1396, 0.233], ["B", 0.6487, 0.1534, 0.2989], ["O", 0.6278, 0.0147, 0.2897], ["O", 0.9848, 0.8109, 0.7099], ["B", 0.8183, 0.2755, 0.2292], ["Ga", 0.9205, 0.6198, 0.4972], ["O", 0.9522, 0.3847, 0.3827], ["B", 0.1595, 0.5273, 0.805], ["O", 0.4252, 0.557, 0.3845], ["O", 0.8126, 0.572, 0.7279], ["O", 0.2156, 0.4663, 0.4383], ["O", 0.0579, 0.5085, 0.4867], ["O", 0.5946, 0.8641, 0.8485], ["O", 0.0289, 0.4541, 0.7835], ["Ga", 0.9816, 0.6077, 0.3771], ["O", 0.1817, 0.2447, 0.2252], ["O", 0.5699, 0.3006, 0.5152], ["O", 0.8552, 0.6539, 0.2437], ["B", 0.064, 0.9427, 0.3221], ["O", 0.8152, 0.8542, 0.6112], ["B", 0.6731, 0.259, 0.8452], ["B", 0.4323, 0.8542, 0.7249], ["B", 0.5228, 0.2837, 0.66], ["O", 0.0151, 0.2401, 0.7535], ["B", 0.9045, 0.5789, 0.601], ["O", 0.3517, 0.1309, 0.2236], ["O", 0.5817, 0.7024, 0.4511], ["O", 0.6898, 0.0141, 0.5592], ["O", 0.6675, 0.7234, 0.5331], ["B", 0.4444, 0.0842, 0.8096], ["O", 0.0966, 0.2447, 0.6377], ["O", 0.9398, 0.9369, 0.3192], ["O", 0.6303, 0.4989, 0.2671], ["O", 0.3718, 0.9296, 0.7085], ["Ga", 0.3475, 0.0556, 0.2847], ["Ga", 0.1378, 0.2255, 0.7143], ["O", 0.516, 0.1338, 0.3256], ["O", 0.7693, 0.2474, 0.8745], ["O", 0.3895, 0.9119, 0.4926], ["O", 0.6332, 0.3738, 0.6925], ["O", 0.8232, 0.4043, 0.5042], ["B", 0.1815, 0.5584, 0.4581], ["O", 0.3081, 0.9833, 0.8228], ["O", 0.6421, 0.1067, 0.4385], ["B", 0.728, 0.6379, 0.2508], ["Ga", 0.3594, 0.6408, 0.5823], ["O", 0.1347, 0.8617, 0.883], ["O", 0.2865, 0.87, 0.2942], ["B", 0.3559, 0.9078, 0.5423], ["O", 0.8412, 0.1731, 0.214], ["Ga", 0.7912, 0.9281, 0.5505], ["Ga", 0.0106, 0.2572, 0.3639], ["O", 0.9076, 0.4162, 0.2251], ["O", 0.8811, 0.2036, 0.604], ["O", 0.6766, 0.8597, 0.6823], ["Ga", 0.1172, 0.7552, 0.8281], ["O", 0.4923, 0.8795, 0.7717], ["Ga", 0.6897, 0.656, 0.5953], ["Ga", 0.5221, 0.0574, 0.3878], ["O", 0.4904, 0.9783, 0.2167], ["B", 0.8402, 0.3516, 0.3511], ["B", 0.9586, 0.9609, 0.4661], ["O", 0.2279, 0.4762, 0.6066], ["Ga", 0.7997, 0.1052, 0.4509], ["B", 0.5467, 0.6954, 0.2564], ["B", 0.9601, 0.3251, 0.7571], ["O", 0.4788, 0.135, 0.7614], ["O", 0.4178, 0.6269, 0.5192], ["B", 0.2901, 0.461, 0.3969], ["O", 0.4751, 0.6628, 0.7973], ["O", 0.2065, 0.659, 0.8243], ["B", 0.5492, 0.6737, 0.4007], ["B", 0.7578, 0.1484, 0.5758], ["O", 0.4076, 0.336, 0.3002], ["B", 0.9253, 0.7009, 0.7434], ["O", 0.8441, 0.5154, 0.6441], ["O", 0.9204, 0.9776, 0.687], ["B", 0.7417, 0.5233, 0.6752], ["O", 0.8309, 0.4667, 0.3339], ["B", 0.2478, 0.9853, 0.8704], ["O", 0.3571, 0.908, 0.4037], ["B", 0.5206, 0.8006, 0.8059], ["O", 0.1414, 0.0627, 0.7231], ["O", 0.8323, 0.6122, 0.5638], ["O", 0.2489, 0.1851, 0.5531], ["Ga", 0.8305, 0.8966, 0.375], ["O", 0.9464, 0.8899, 0.4242], ["O", 0.8886, 0.6125, 0.4308], ["O", 0.8826, 0.0884, 0.3925], ["B", 0.543, 0.927, 0.2529], ["O", 0.7581, 0.2173, 0.3375], ["O", 0.5022, 0.7877, 0.2509], ["B", 0.9351, 0.3807, 0.4921], ["Ga", 0.4218, 0.1986, 0.5613], ["O", 0.21, 0.3419, 0.3677], ["O", 0.0702, 0.8232, 0.3347], ["O", 0.4322, 0.1484, 0.675], ["H", 0.8627, 0.8978, 0.2237], ["H", 0.4188, 0.9035, 0.1965], ["H", 0.4232, 0.1286, 0.2033], ["H", 0.2269, 0.1955, 0.2104], ["H", 0.6235, 0.9623, 0.8509], ["H", 0.3626, 0.3857, 0.8626], ["H", 0.8604, 0.33, 0.8721], ["H", 0.3956, 0.1702, 0.8905]]}, "structure_after_r2scan": {"lattice_angstrom": [[11.0, 0.0, 0.0], [-5.5, 9.526, 0.0], [0.0, 0.0, 26.294]], "sites_fractional": [["Mo", 0.1656, 0.6585, 0.0516], ["S", 0.8338, 0.3266, 0.9924], ["S", 0.832, 0.3253, 0.1104], ["Mo", 0.3322, 0.9926, 0.0516], ["S", 0.9994, 0.6593, 0.9922], ["S", 0.9993, 0.6585, 0.1113], ["Mo", 0.1667, 0.159, 0.052], ["S", 0.8332, 0.8256, 0.9922], ["S", 0.8315, 0.8245, 0.111], ["Mo", 0.3328, 0.4927, 0.0516], ["S", 0.0001, 0.159, 0.9924], ["S", 0.9997, 0.1595, 0.1108], ["Mo", 0.4999, 0.8259, 0.0512], ["S", 0.1661, 0.4925, 0.9921], ["S", 0.1662, 0.4924, 0.1112], ["Mo", 0.5, 0.3261, 0.0513], ["S", 0.1649, 0.9921, 0.993], ["S", 0.1659, 0.992, 0.1116], ["Mo", 0.6659, 0.6589, 0.0513], ["S", 0.3326, 0.3258, 0.9923], ["S", 0.3345, 0.3267, 0.1109], ["Mo", 0.8327, 0.9918, 0.0516], ["S", 0.4992, 0.6589, 0.9919], ["S", 0.4997, 0.6594, 0.111], ["Mo", 0.6667, 0.1585, 0.0512], ["S", 0.3322, 0.8259, 0.9921], ["S", 0.3327, 0.8255, 0.1106], ["Mo", 0.8329, 0.4927, 0.0517], ["S", 0.4997, 0.1589, 0.992], ["S", 0.5006, 0.1596, 0.1104], ["Mo", 0.9992, 0.8255, 0.052], ["S", 0.6666, 0.4926, 0.992], ["S", 0.6661, 0.4926, 0.1111], ["Mo", 1.0, 0.3262, 0.0517], ["S", 0.6667, 0.9921, 0.9917], ["S", 0.6664, 0.9919, 0.1108], ["O", 0.8399, 0.2889, 0.7368], ["B", 0.1143, 0.1029, 0.5393], ["O", 0.0326, 0.2235, 0.297], ["O", 0.0742, 0.0174, 0.4972], ["O", 0.0933, 0.7606, 0.5218], ["O", 0.1911, 0.0672, 0.3107], ["O", 0.2089, 0.4532, 0.8328], ["O", 0.6812, 0.594, 0.6583], ["O", 0.6992, 0.2307, 0.5663], ["O", 0.6938, 0.3599, 0.8168], ["O", 0.4358, 0.7252, 0.7011], ["O", 0.456, 0.5654, 0.2693], ["O", 0.8372, 0.9699, 0.4831], ["O", 0.691, 0.2531, 0.2552], ["B", 0.9872, 0.1834, 0.6027], ["B", 0.1336, 0.7075, 0.5599], ["O", 0.9185, 0.2528, 0.4881], ["O", 0.9954, 0.0983, 0.5652], ["Ga", 0.2179, 0.2561, 0.2964], ["O", 0.9657, 0.7132, 0.791], ["B", 0.6832, 0.3026, 0.5268], ["O", 0.3055, 0.1314, 0.8897], ["B", 0.4484, 0.0561, 0.7128], ["B", 0.3515, 0.5061, 0.8345], ["Ga", 0.8073, 0.4749, 0.2629], ["O", 0.2811, 0.3918, 0.6852], ["B", 0.5512, 0.6751, 0.5006], ["O", 0.5209, 0.6998, 0.62], ["O", 0.6448, 0.7634, 0.3667], ["O", 0.5491, 0.1239, 0.8465], ["O", 0.2421, 0.6959, 0.4474], ["O", 0.5043, 0.3163, 0.6153], ["O", 0.3998, 0.4218, 0.8523], ["O", 0.1441, 0.6619, 0.3423], ["B", 0.2131, 0.3835, 0.6414], ["B", 0.8006, 0.8921, 0.6605], ["B", 0.0176, 0.9508, 0.707], ["B", 0.182, 0.7902, 0.3224], ["B", 0.3296, 0.8377, 0.4473], ["O", 0.2809, 0.7606, 0.5664], ["Ga", 0.7472, 0.38, 0.7519], ["O", 0.69, 0.7393, 0.2461], ["O", 0.0426, 0.6048, 0.592], ["B", 0.4925, 0.4649, 0.2792], ["O", 0.961, 0.9798, 0.2109], ["O", 0.372, 0.0092, 0.5695], ["B", 0.5419, 0.7548, 0.6679], ["Ga", 0.9836, 0.1451, 0.2301], ["B", 0.649, 0.1592, 0.2991], ["O", 0.6284, 0.0196, 0.2911], ["O", 0.9783, 0.8102, 0.7085], ["B", 0.8198, 0.2779, 0.2293], ["Ga", 0.9256, 0.6201, 0.4956], ["O", 0.9549, 0.3843, 0.3828], ["B", 0.1368, 0.5197, 0.8191], ["O", 0.4225, 0.5595, 0.3846], ["O", 0.8172, 0.5687, 0.727], ["O", 0.2125, 0.4676, 0.438], ["O", 0.049, 0.5066, 0.4849], ["O", 0.5146, 0.833, 0.8673], ["O", 0.0175, 0.4519, 0.7901], ["Ga", 0.9829, 0.6272, 0.3735], ["O", 0.1844, 0.2533, 0.2241], ["O", 0.5626, 0.2957, 0.5153], ["O", 0.8595, 0.6585, 0.2468], ["B", 0.0654, 0.9433, 0.3215], ["O", 0.8136, 0.8522, 0.6111], ["B", 0.6783, 0.2498, 0.8447], ["B", 0.4344, 0.8278, 0.7306], ["B", 0.5306, 0.2744, 0.6596], ["O", 0.0324, 0.2555, 0.7559], ["B", 0.9053, 0.5742, 0.5999], ["O", 0.3525, 0.1374, 0.2216], ["O", 0.5883, 0.6893, 0.451], ["O", 0.6841, 0.0102, 0.5587], ["O", 0.6686, 0.7215, 0.5338], ["B", 0.454, 0.0727, 0.808], ["O", 0.0906, 0.2453, 0.6384], ["O", 0.9396, 0.9333, 0.3197], ["O", 0.6323, 0.5031, 0.2673], ["O", 0.4044, 0.9178, 0.7044], ["Ga", 0.349, 0.0575, 0.2812], ["Ga", 0.1406, 0.2271, 0.7138], ["O", 0.5139, 0.1376, 0.3247], ["O", 0.7776, 0.2482, 0.8749], ["O", 0.3905, 0.9088, 0.4915], ["O", 0.6372, 0.3691, 0.6924], ["O", 0.8144, 0.3994, 0.5014], ["B", 0.1743, 0.5579, 0.4563], ["O", 0.3141, 0.9859, 0.8211], ["O", 0.6369, 0.0965, 0.4366], ["B", 0.7323, 0.6433, 0.2523], ["Ga", 0.3616, 0.6381, 0.5814], ["O", 0.1301, 0.8912, 0.8785], ["O", 0.2907, 0.8733, 0.2932], ["B", 0.3542, 0.9039, 0.5409], ["O", 0.8392, 0.1732, 0.2143], ["Ga", 0.7866, 0.9252, 0.5505], ["Ga", 0.0096, 0.2567, 0.3625], ["O", 0.9101, 0.4183, 0.2263], ["O", 0.872, 0.1964, 0.6057], ["O", 0.676, 0.853, 0.6832], ["Ga", 0.1102, 0.7637, 0.8316], ["O", 0.4593, 0.8455, 0.7813], ["Ga", 0.6951, 0.6537, 0.5952], ["Ga", 0.5208, 0.0543, 0.3849], ["O", 0.4922, 0.9852, 0.218], ["B", 0.8444, 0.3577, 0.352], ["B", 0.9564, 0.9598, 0.4669], ["O", 0.2281, 0.4717, 0.6037], ["Ga", 0.7977, 0.1029, 0.4495], ["B", 0.5514, 0.7014, 0.2562], ["B", 0.9646, 0.3289, 0.7601], ["O", 0.4942, 0.1186, 0.7594], ["O", 0.4214, 0.6305, 0.5179], ["B", 0.2875, 0.4618, 0.3965], ["O", 0.4431, 0.6352, 0.8152], ["O", 0.1838, 0.6531, 0.8365], ["B", 0.5494, 0.6712, 0.4007], ["B", 0.7515, 0.1441, 0.5758], ["O", 0.4076, 0.3401, 0.2992], ["B", 0.9244, 0.7012, 0.7427], ["O", 0.8442, 0.51, 0.6429], ["O", 0.9202, 0.9809, 0.6857], ["B", 0.7436, 0.5187, 0.6748], ["O", 0.8371, 0.4739, 0.3343], ["B", 0.2514, 0.006, 0.8652], ["O", 0.3551, 0.9071, 0.4024], ["B", 0.4702, 0.7688, 0.8217], ["O", 0.1403, 0.062, 0.7221], ["O", 0.8346, 0.6095, 0.5629], ["O", 0.2443, 0.1827, 0.5555], ["Ga", 0.8302, 0.8975, 0.3749], ["O", 0.947, 0.8918, 0.4244], ["O", 0.8913, 0.6172, 0.4298], ["O", 0.8823, 0.0878, 0.3917], ["B", 0.5462, 0.9329, 0.2533], ["O", 0.756, 0.2236, 0.3384], ["O", 0.5083, 0.7948, 0.2504], ["B", 0.9271, 0.3768, 0.4902], ["Ga", 0.4169, 0.1936, 0.562], ["O", 0.2092, 0.3428, 0.3674], ["O", 0.0744, 0.8243, 0.3355], ["O", 0.4555, 0.1347, 0.6723], ["H", 0.8715, 0.902, 0.2211], ["H", 0.4251, 0.9121, 0.1958], ["H", 0.4257, 0.1418, 0.2001], ["H", 0.2304, 0.2068, 0.2079], ["H", 0.5395, 0.9307, 0.8679], ["H", 0.3231, 0.3337, 0.8643], ["H", 0.8638, 0.3366, 0.8751], ["H", 0.4038, 0.1942, 0.8834]]}, "definitions": "The barrier for holes is the channel's valence edge less the insulator's, and that for electrons is the insulator's conduction edge less the channel's. By our own rule, the glass's valence edge passes over one filled level for every 20 anions, which in oxides usually puts it 0.2 to 0.7 eV under the highest, and with nitrogen can put it further. Its conduction edge passes over up to as many empty levels that are spread over fewer than ten atoms.", "run_times": ["r²SCAN and HSE06 on the channel in our DFT code, 2 runs (3 to 12 atoms): 8 to 30 s each on 16 vCPUs (AMD EPYC, Intel Xeon).", "melt, quench and vibrations of the glass with PET-MAD, 6 runs (125 atoms): 2,180 to 3,093 s each on 4 vCPUs (AMD EPYC).", "r²SCAN relaxation of the glass in our DFT code, 6 runs (125 atoms): 155 to 1,099 s each on 16 vCPUs (AMD EPYC, Intel Xeon).", "levels of the glass in our DFT code, once with HSE06 and twice with dielectric-dependent PBE0, 6 runs (125 atoms): 284 to 524 s each on 16 vCPUs (AMD EPYC).", "melt and quench of the film with PET-MAD, 16 runs (152 atoms): 1,976 to 7,142 s each on 4 vCPUs (AMD EPYC).", "relaxation of the sheet on the film with PET-MAD and D3, 16 runs (188 atoms): 478 to 788 s each on 4 vCPUs (AMD EPYC, Intel Xeon).", "r²SCAN+rVV10 relaxation of the stack in our DFT code, 16 runs (188 atoms): 61 to 130 s each on 16 vCPUs (AMD EPYC)."]}